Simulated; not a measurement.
{"formula": "InSn(BF4)F2", "space_group": "C2", "property": "surface energy and band edges", "of": {"face": "(1 1 0)", "terminations": ["2 F (out of 3 F), with BF at 0.71 Å beneath it as cut", "F (out of 3 F), with Sn at 1.56 Å beneath it as cut"]}, "method": {"name": "r²SCAN+rVV10 on a slab", "program": "dft"}, "notes": ["The cut shares one plane's atoms unevenly between the two sides, and a face that ends in a whole plane can have very different values.", "The cut breaks 2.7 In–F (2.25 Å) and 2.7 Sn–F (2.43 Å) bonds per nm², for the two new faces together.", "The slab's two sides differ, so its energy and stress are their means, and any pair of numbers is in the order of the terminations.", "The slab is bare and stoichiometric. A learned potential (PET-OMat) chose its cut.", "The values leave out spin–orbit coupling.", "The remaining notes are on the crystal's structure and ground state.", "The gap of a halide in r²SCAN+rVV10 is typically 25 to 35% too narrow, by our tests."], "caution": "Some of these results are doubtful; see the notes after them.", "values": {"mean_surface_energy_J_per_m2": null, "ionisation_energy_eV": null, "electron_affinity_eV": null}, "structure": {"cell": {"a": 6.733, "b": 13.036, "c": 5.359, "beta": 132.34}, "sites": [["In", "2a", 0, 0, 0], ["Sn", "2b", 0, 0.7475, 0.5], ["B", "2b", 0, 0.2587, 0.5], ["F", "4c", -0.0763, 0.3192, 0.2341], ["F", "4c", 0.2184, 0.6313, 0.8378], ["F", "4c", 0.2159, 0.195, 0.6059]], "relaxed_in": "r²SCAN+rVV10", "starting_structure": "a calculated one from the Alexandria database", "slab": {"atoms": 45, "thickness_A": 23.2, "surface_cell": {"a": 5.36, "b": 7.34, "gamma": 72.0}}}, "ground_state": {"method": "r²SCAN+rVV10", "program": "dft", "energy_above_hull_meV_per_atom": 79, "magnetic_order": "none"}, "notes_on_the_results": {"notes": ["As cut, the slab has an electric field inside, from a polar cut or from charge that passes between its sides, and it wasn't relaxed. Another termination of this face needn't have one. Such a field tilts a slab's levels, and makes its energy depend on its thickness. So its figures are unreliable, and none is given as a value.", "The remaining notes are on the crystal's structure and ground state.", "The crystal's relaxation moved far from the starting structure."], "on_the_method": {"known_error": "None applies, since it gives no value."}}, "run_times": {"this_property": ["The learned potential PET-OMat, first guess at the structure, which DFT may not use (9 atoms): 10 s on 4 vCPUs (AMD EPYC).", "The learned potential PET-OMat, screening and relaxations of candidate slabs, 6 runs (at most 128 atoms): from 1.9 min (1 face) to 12 min (14 faces) on 16 vCPUs (AMD EPYC), summing to 26 min.", "r²SCAN+rVV10 single point, 19 runs: from 8 s (18 atoms, 32 k-points) to 11 min (108 atoms, 30 k-points, cell with vacuum) on 16 vCPUs, summing to 32 min.", "r²SCAN+rVV10 single point, 6 runs (9 atoms): from 10 s (64 k-points) to 15 s (72 k-points) on 4 vCPUs (Intel Xeon), summing to 72 s.", "r²SCAN+rVV10 relaxation in a fixed cell, 2 runs (8 k-points, cell with vacuum): 78 s (36 atoms, 12 steps) and 3.0 min (54 atoms, 11 steps) on 16 vCPUs (Intel Xeon).", "r²SCAN+rVV10 single point with band energies (54 atoms, 8 k-points, bands at 18 k-points, cell with vacuum): 98 s on 16 vCPUs (Intel Xeon).", "r²SCAN+rVV10 single point with band energies, 2 runs (9 atoms, bands at 1 k-point): 8 s (32 k-points) and 11 s (45 k-points) on 4 vCPUs (Intel Xeon).", "HSE06 single point with band energies (9 atoms, 32 k-points, bands at 2 k-points): 14 s on 16 vCPUs (Intel Xeon).", "Together these used 17 vCPU-hours.", "These runs were for 9 cuts of its faces together."]}}